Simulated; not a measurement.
{"formula": "Ni(OH)2", "space_group": "P-3m1", "property": "surface energy and band edges", "of": {"face": "(0 1 -1 3)", "termination": "H (out of NiH2), with O at 0.84 Å, NiH (out of NiH2) at 1.30 Å and O at 1.75 Å beneath it as cut"}, "method": {"name": "r²SCAN+U+rVV10 (U = 2.4 eV on Ni) on a slab, with HSE06 for the band edges that are marked so", "program": "dft", "known_error": "Magnets with a gap are untested, and on ten faces of other crystals ionisation energies were on average 0.8 eV too low in r²SCAN and 0.4 eV off in HSE06, and up to 1.7 and 1.1 too low. No slab in those tests had a U."}, "notes": ["The slab was started in the crystal's magnetic order, and no other was tried at the face.", "The band edges are the crystal's own, and leave out the face's states in the gap.", "Layers, chains or molecules can stay where the learned potential left them, with forces under the limit, so the outer atoms' moves are unsure.", "The moments are sizes, for each element's outermost atoms, however deep those lie. Each is within a sphere whose radius is about 0.4 of its atom's shortest bond, so a change in that bond at the face changes the value by that alone.", "The cut isn't flat, but goes round some atoms.", "The cut breaks 6.9 Ni–O (2.07 Å) bonds per nm², for the two new faces together.", "With a U, the d or f electrons at a face may have several states, and no other was sought.", "The slab is bare and stoichiometric. A learned potential (PET-OMat) chose its cut and starting positions, from which r²SCAN+U+rVV10 relaxed it, with its middle held. A reconstruction may have been missed.", "The remaining notes are on the crystal's structure and ground state.", "In our tests on oxides of divalent Mn or Ni, the gap in r²SCAN with a U was mostly too narrow, by up to 1.8 eV.", "r²SCAN+U+rVV10 can choose the wrong magnetic order, or give one to a crystal that really has none."], "caution": "Some of these results are doubtful; see the notes after them.", "structure": {"cell": {"a": 3.124, "c": 4.474}, "sites": [["Ni", "1a", 0, 0, 0], ["O", "2d", "1/3", "2/3", 0.2267], ["H", "2d", "1/3", "2/3", 0.4421]], "relaxed_in": "r²SCAN+U+rVV10 (U = 2.4 eV on Ni)", "starting_structure": "a calculated one from the Materials Project", "slab": {"atoms": 120, "thickness_A": 15.7, "surface_cell": {"a": 3.12, "b": 18.54, "gamma": 90.0}}}, "values": {"surface_energy_J_per_m2": 0.61, "ionisation_energy_eV": 4.39, "electron_affinity_eV": 0.73, "ionisation_energy_hse06_eV": 5.07, "electron_affinity_hse06_eV": 0.19, "gap_at_face_eV": 3.18, "empty_surface_states_below_conduction_bottom_eV": 0.48, "tensile_surface_stress_averaged_over_directions_N_per_m": 0.4, "outer_atoms_move_out_from_slab_middle_A": {"H": -0.06}, "moment_within_spheres_of_topmost_atoms_μB": {"Ni": 1.68}, "their_moment_within_spheres_in_the_crystal_μB": {"Ni": 1.72}}, "ground_state": {"method": "r²SCAN+U+rVV10", "program": "dft", "energy_above_hull_meV_per_atom": 0, "magnetic_order": "antiferromagnetic"}, "notes_on_the_results": {"notes": ["The lowest of the face's empty states lies only 1.21 eV under the vacuum level, and so may reach well outside the face.", "Another cut of this face gives 0.63 J/m²."]}, "run_times": {"this_property": ["The learned potential PET-OMat, first guess at the structure, which DFT may not use (10 atoms): 14 s on 4 vCPUs (AMD EPYC).", "The learned potential PET-OMat, screening and relaxations of candidate slabs, 3 runs (at most 96 atoms): from 3.0 min (1 face) to 6.3 min (12 faces) on 16 vCPUs (AMD EPYC), summing to 14 min.", "r²SCAN+U+rVV10 relaxation in a fixed cell, 8 runs (spin-polarised, cell with vacuum): from 9 s (20 atoms, 36 k-points, 4 steps) to 89 s (120 atoms, 6 k-points, 4 steps) on 16 vCPUs (AMD EPYC), summing to 6.2 min.", "r²SCAN+U+rVV10 single point, 4 runs (spin-polarised): from 7 s (10 atoms, 147 k-points) to 15 s (20 atoms, 49 k-points, cell with vacuum) on 4 vCPUs, summing to 44 s.", "r²SCAN+U+rVV10 single point, 11 runs (spin-polarised): from 9 s (30 atoms, 49 k-points, cell with vacuum) to 1.9 min (120 atoms, 14 k-points, cell with vacuum) on 16 vCPUs, summing to 7.7 min.", "r²SCAN+U+rVV10 single point with band energies, 4 runs (spin-polarised, cell with vacuum): from 13 s (30 atoms, 49 k-points, bands at 19 k-points) to 3.8 min (120 atoms, 14 k-points, bands at 16 k-points) on 16 vCPUs (AMD EPYC), summing to 6.9 min.", "r²SCAN+U+rVV10 single point with band energies, 2 runs (10 atoms, bands at 1 k-point, spin-polarised): 7 s (144 k-points) and 8 s (72 k-points) on 4 vCPUs (AMD EPYC).", "HSE06 single point with band energies (10 atoms, 72 k-points, bands at 1 k-point, spin-polarised): 8 s on 16 vCPUs (AMD EPYC).", "HSE06 single point, 4 runs (spin-polarised, cell with vacuum): from 34 s (20 atoms, 16 k-points) to 3.7 min (80 atoms, 4 k-points) on 16 vCPUs (AMD EPYC), summing to 9.2 min.", "Together these used 12 vCPU-hours.", "These runs were for 4 cuts of its faces together."]}}